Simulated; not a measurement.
{"formula": "Li13Sn5", "space_group": "P-3m1", "property": "surface energy and work function", "of": {"face": "(1 0 -1 1)", "termination": "half a plane of Sn, with Li at 0.20 Å, Li at 0.45 Å, Li at 0.64 Å, Li at 0.88 Å, Sn at 1.09 Å, Li at 1.29 Å, Li at 1.53 Å and Sn at 1.75 Å beneath it as cut"}, "method": {"name": "r²SCAN on a slab", "program": "dft", "known_error": "In our r²SCAN tests, work functions were 0.2 eV too low on average and up to 0.7 (37 faces of 16 crystals), and five elements' mean surface energies within 21% of measurement; compounds' are untested."}, "notes": ["The surface stress is rough: in our test on one face of a metal, it went from 0.8 to 1.9 N/m with the mesh and the thickness.", "The cut leaves half of one plane on each side, and a face that ends in a whole plane can have very different values.", "The cut breaks 30.5 Li–Sn (2.78 to 3.31 Å) and 23.2 Li–Li (2.79 to 3.28 Å) bonds per nm², for the two new faces together.", "The slab is bare and stoichiometric. A learned potential (PET-OMat) chose its cut and starting positions, from which r²SCAN relaxed it, with its middle held. A reconstruction may have been missed, and no other thickness was tried.", "The values leave out spin–orbit coupling."], "values": {"surface_energy_J_per_m2": 0.74, "work_function_eV": 3.1, "tensile_surface_stress_averaged_over_directions_N_per_m": 0.2, "outer_atoms_move_out_from_slab_middle_A": {"Sn": -0.29}}, "structure": {"cell": {"a": 4.684, "c": 17.044}, "sites": [["Li", "1a", 0, 0, 0], ["Li", "2c", 0, 0, 0.1723], ["Li", "2c", 0, 0, 0.337], ["Li", "2d", "1/3", "2/3", 0.0534], ["Li", "2d", "1/3", "2/3", 0.2171], ["Li", "2d", "1/3", "2/3", 0.3891], ["Li", "2d", "1/3", "2/3", 0.5541], ["Sn", "1b", 0, 0, 0.5], ["Sn", "2d", "1/3", "2/3", 0.7226], ["Sn", "2d", "1/3", "2/3", 0.8913]], "relaxed_in": "r²SCAN", "starting_structure": "a measured one from the Crystallography Open Database", "slab": {"atoms": 108, "thickness_A": 11.8, "surface_cell": {"a": 9.37, "b": 17.68, "gamma": 82.4}}}, "ground_state": {"method": "r²SCAN", "program": "dft", "energy_above_hull_meV_per_atom": 0, "magnetic_order": "none"}, "notes_on_the_results": {"notes": ["Another cut of this face gives 0.77 J/m², as the mean of its two sides."]}, "run_times": {"this_property": ["The learned potential PET-OMat, first guess at the structure, which DFT may not use (18 atoms): 10 s on 4 vCPUs (AMD EPYC).", "The learned potential PET-OMat, screening and relaxations of candidate slabs, 4 runs: from 91 s (at most 112 atoms, 1 face) to 4.8 min (at most 112 atoms, 13 faces) on 16 vCPUs (AMD EPYC), summing to 12 min.", "r²SCAN relaxation in a fixed cell, 7 runs (cell with vacuum): from 10 s (18 atoms, 64 k-points, 4 steps) to 4.3 min (108 atoms, 12 k-points, 6 steps) on 16 vCPUs, summing to 8.9 min.", "r²SCAN single point, 12 runs: from 8 s (18 atoms, 144 k-points, cell with vacuum) to 2.3 min (54 atoms, 48 k-points, cell with vacuum) on 16 vCPUs, summing to 11 min.", "Together these used 8.6 vCPU-hours.", "These runs were for 7 cuts of its faces together."]}}